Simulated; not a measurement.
{"formula": "OsS2", "space_group": "Pa-3", "property": "an insulator's optical gap, which is its quasiparticle gap less the exciton's binding", "method": {"name": "G₀W₀ with the Wannier–Mott model, starting from the crystal as relaxed in r²SCAN", "program": "dft", "as_run": ["Optical gap by G₀W₀, with the Wannier–Mott model in place of the Bethe–Salpeter equation, in the DFT code, from r²SCAN's states on its structure from r²SCAN. Spin–orbit coupling, phonons and the ions' screening are left out."], "by_quantity": ["optical gap: G₀W₀ and the Wannier–Mott model, for the lowest exciton, which may be dark or indirect; estimated for the indirect exciton, with the direct one at 0.78 eV, and with the binding by the Wannier–Mott model"], "in_general": "The lowest singlet exciton's binding energy is taken off G₀W₀'s gap from r²SCAN, which copper can make 1 eV too low. Spin–orbit coupling, phonons and the ions' screening are left out. The result missed 45 measured optical gaps above 3 eV by 0.4 eV on average, against HSE06's 0.8. It was 0.3 eV too high in d⁰ and f⁰ oxides under 5 eV, probably partly because our basis is incomplete, and averaged 0.3 too low above 5 eV. The DFT code calculates the quasiparticle levels and solves the equation. Our own scripts extrapolate both in k-points and basis, subtract the binding from the gap, and use the Wannier–Mott formula for an exciton that is too wide.", "caveats": ["No parameter was fitted to measurement, but r²SCAN is G₀W₀'s usual start here because it came nearest to measured gaps in tests, which may have included this crystal."]}, "notes": ["Optical gap by G₀W₀, with the Wannier–Mott model in place of the Bethe–Salpeter equation, in the DFT code, from r²SCAN's states on its structure from r²SCAN. Spin–orbit coupling, phonons and the ions' screening are left out."], "caution": "Some of these results are doubtful; see the notes after them.", "structure": {"cell": {"a": 5.638}, "sites": [["Os", "4a", 0, 0, 0], ["S", "8c", 0.385, 0.385, 0.385]], "relaxed_in": "r²SCAN", "starting_structure": "a measured one from the Crystallography Open Database"}, "values": {"optical_gap_by_G₀W₀_and_the_Wannier–Mott_model_in_eV": "0.45 (estimated for the indirect exciton, with the direct one at 0.78 eV, and with the binding by the Wannier–Mott model)", "energy_of_the_lowest_direct_exciton_by_G₀W₀_and_the_Wannier–Mott_model_in_eV": 0.78, "excess_of_the_least_direct_gap_over_the_band_gap_by_G₀W₀_before_the_exciton_in_eV": 0.33, "binding_energy_of_the_exciton_that_the_optical_gap_counts_in_eV": "0.02 (by the Wannier–Mott model)", "band_gap_by_G₀W₀_before_the_exciton_in_eV": 0.47, "is_found_to_have_a_dark_or_weak_lowest_exciton_with_no_bright_line_within_0.4_eV_(counted_as_no_if_its_brightness_isn't_calculated)": false}, "notes_on_the_results": {"notes": ["Band gap by G₀W₀: 0.47 eV, indirect, from a point near k = (0.45, 0, 0) to Γ. The least direct gap is 0.80 eV, at Γ. Here k is in the reciprocal axes of the conventional cell.", "The bands' curvature at r²SCAN's least direct gap suggests an exciton with a radius of 28 Å, too wide for the equation's k-meshes, so the equation wasn't tried. The Wannier–Mott model stands in, with r²SCAN's masses and an electronic permittivity of 14.64 by perturbation theory. It gives a binding energy of 0.02 eV. The exciton's brightness isn't calculated.", "Optical gap: 0.45 eV, with a numerical error of about 0.08 eV. That is an estimate of the indirect exciton's energy. Only the direct exciton is calculated, which lies at 0.78 eV, and the indirect one is taken to be bound as strongly. Light makes an indirect exciton only with a phonon, so absorption begins weakly.", "In r²SCAN the edge states lie only 0.15 eV apart, which screens too strongly, so one step of GW from it is unreliable.", "Spin–orbit coupling narrows r²SCAN's gap by 0.07 eV, which isn't included."], "on_the_method": {"caveats": ["The bands' curvature at r²SCAN's least direct gap suggests an exciton with a radius of 28 Å, too wide for the equation's k-meshes, so the equation wasn't tried. The Wannier–Mott model stands in, with r²SCAN's masses and an electronic permittivity of 14.64 by perturbation theory. It gives a binding energy of 0.02 eV.", "Optical gap: 0.45 eV, with a numerical error of about 0.08 eV. That is an estimate of the indirect exciton's energy."], "uncertainty_of_the_calculation": {"optical gap": "0.08 eV"}}}, "run_times": {"this_calculation": ["G₀W₀@r²SCAN quasiparticle energies with their ground state, 6 runs (12 atoms): from 29 s (4 k-points, 494 bands, 105 eV screening cutoff) to 6.1 min (54 k-points, 463 bands, 100 eV screening cutoff) on 4 vCPUs, summing to 17 min.", "r²SCAN single point with band energies, 4 runs (12 atoms): from 4 s (128 k-points, bands at 8 k-points) to 24 s (250 k-points, bands at 53 k-points) on 4 vCPUs, summing to 38 s.", "r²SCAN DFPT permittivity and Born charges with their ground state (12 atoms, 432 k-points, 432-point k-mesh for the field's response in a reduced basis, 1,600-point k-mesh for the sum of the electric susceptibility): 3.3 min on 16 vCPUs (Intel Xeon).", "r²SCAN+SOC single point with band energies (12 atoms, 5×5×5 k-mesh, with a search for the band edges over many further k-points): 6 s on one H100 GPU.", "r²SCAN+SOC single point with band energies (12 atoms, 5×5×5 k-mesh, bands at 8 k-points): 11 s on 16 vCPUs (AMD EPYC).", "Together these used 2.1 vCPU-hours and 6 s of an H100."]}}